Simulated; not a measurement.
{"formula": "MgScON", "space_group": "P4/mmm", "property": "dielectric response", "method": {"name": "r²SCAN perturbation theory, at 0 K", "program": "dft"}, "notes": ["In our tests on crystals that have gaps under 1.5 eV and no Pb or Bi, the electronic permittivity was up to 40% off.", "The indices and the reflectance, at normal incidence, hold well below the gap and above the vibrations, and the polarisability is by Clausius and Mossotti's relation. A single permittivity is a mean over directions, and the single index and the reflectance follow from the mean electronic permittivity. The principal indices are listed lowest first, and the birefringence is their spread.", "Tensors have x along a and y in the plane of a and b, and a Born tensor is that of the atom at its site's listed position, with a row for each direction of the field.", "The listed frequencies are harmonic, at Γ and transverse, with each degenerate set given once. Stability away from Γ wasn't calculated.", "The remaining notes are on the crystal's structure and ground state.", "The gap in r²SCAN is typically 20 to 30% too narrow, by our tests."], "caution": "Some of these results are doubtful; see the notes after them.", "values": {"static_permittivity": 27.3, "electronic_permittivity": 6.19, "ionic_permittivity": 21.2, "refractive_index": 2.49, "principal_refractive_indices": [2.143, 2.645, 2.645], "birefringence": 0.502, "reflectance_below_the_gap": 0.182, "electronic_polarisability_Å3_per_formula_unit": 6.4, "static_permittivity_tensor": [[32.1, 0, 0], [0, 32.1, 0], [0, 0, 17.8]], "electronic_permittivity_tensor": [[7.0, 0, 0], [0, 7.0, 0], [0, 0, 4.59]], "born_charges_e": [{"site": "Mg", "mean": 1.99, "tensor": [[1.92, 0, 0], [0, 1.92, 0], [0, 0, 2.12]]}, {"site": "Sc", "mean": 4.14, "tensor": [[4.51, 0, 0], [0, 4.51, 0], [0, 0, 3.39]]}, {"site": "O", "mean": -2.49, "tensor": [[-2.07, 0, 0], [0, -2.07, 0], [0, 0, -3.33]]}, {"site": "N", "mean": -3.63, "tensor": [[-4.36, 0, 0], [0, -4.36, 0], [0, 0, -2.18]]}], "infrared_active_frequencies_cm-1": [253, 292, 338, 399, 408, 558], "permittivity_that_each_adds": [0.11, 12.5, 3.1, 4.12, 1.31, 0.0], "other_optical_frequencies_cm-1": [], "highest_polar_longitudinal_frequency_cm-1": 714}, "structure": {"cell": {"a": 3.112, "c": 4.366}, "sites": [["Mg", "1a", 0, 0, 0], ["Sc", "1d", 0.5, 0.5, 0.5], ["O", "1c", 0.5, 0.5, 0], ["N", "1b", 0, 0, 0.5]], "relaxed_in": "r²SCAN", "starting_structure": "a calculated one from the Open Quantum Materials Database"}, "ground_state": {"method": "r²SCAN", "program": "dft", "energy_above_hull_meV_per_atom": 77, "magnetic_order": "none"}, "notes_on_the_results": {"notes": ["The k-mesh may be coarse for the vibrations. It wasn't refined further, since a small error in their forces would change the static permittivity by under 4%.", "The least direct gap is only 1.27 eV in r²SCAN, whose gaps are usually too narrow, so the electronic permittivity and the figures that grow with it may be too large. In our tests r²SCAN's ε∞ was 7% above measurement in GaAs, but 29% in Cu₂O, whose band edge has d states.", "Of the 21.2 that the ions add to the mean permittivity, 12.5 comes from the vibration at 292 cm⁻¹ (kinetic energy 63% O, 16% Sc and 11% Mg), 4.12 from that at 399 cm⁻¹ (76% N and 21% O) and 3.10 from that at 338 cm⁻¹ (49% Sc, 32% O and 14% N). The lowest vibration that adds 0.1 or more is at 253 cm⁻¹ (64% Mg and 36% Sc), and adds 0.11. The polar vibrations' mean frequency, weighted by what each adds and taken over inverse squares, is 318 cm⁻¹.", "The lowest optical vibration's kinetic energy is 64% Mg and 36% Sc, and the highest one's 60% N and 39% O.", "The structure's symmetry forbids piezoelectricity."], "on_the_method": {"known_error": "In our tests against measurements, in r²SCAN, electronic permittivities over 5, in transition metals' compounds, were typically 16% too high (12 crystals), and static ones from 20 to 40 were 16% off (20, mostly measured at room temperature)."}}, "run_times": {"this_property": ["r²SCAN DFPT Γ-point phonons, permittivity and Born charges with their ground state (4 atoms, 490 k-points, 1,521-point k-mesh for the density and further k-points of its own for the field's response): 58 s on 4 vCPUs (Intel Xeon)."]}}